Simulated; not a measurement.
{"formula": "CuMnSeS", "space_group": "R3m", "property": "orbital make-up of the electronic states", "method": {"name": "r²SCAN, with Löwdin's projections of the states", "program": "our DFT code", "known_error": "In our tests on 61 crystals, our DFT code and VASP agreed within 0.05 eV on a centre and 1 point on a share nine times in ten, but another choice of orbitals often changes a share by 10 to 60% of itself, and typically moves a centre by 0.1 eV, or by 0.3 for an early metal's d and 0.7 for a metal's p."}, "notes": ["Our DFT code projects the states on free atoms' orbitals, made orthogonal by Löwdin's method, and our own script averages over energy, so counts and shares are approximate.", "A shell's centre is the mean energy of the middle 80% of its filled states, over all its element's atoms, and its marks are the means around their 10% and 90% points. Its count includes its share of the bonds, so a formally empty shell has one too.", "Energies are from the Fermi level, and states are counted down to −12 eV, or −17 for Se 4p and S 3p. A shell may have gaps between its marks, so its centre is a mean and needn't be a level. Weight in a distant band can pull a mark far out, and the centre too.", "Densities of states are of both spins, and are converged to about 5%, except beside narrow peaks and in dips. Those at the Fermi level are averaged over about 0.1 eV, so beside a steep edge they take in its tail.", "The rest of the states lies in shells that aren't named, such as most elements' outer s, or in no orbital, as between the atoms. Most metals' empty p shells aren't projected on, so their neighbours' counts and shares take in part of that weight.", "These states are calculated without spin–orbit coupling, which would split Se 4p.", "The remaining notes are on the crystal's structure and ground state.", "Without a U, r²SCAN can turn an insulating sulfide or selenide with moments into a metal, as r²SCAN did GaV₄S₈ in our tests, though most such metals had no gap in HSE06 either.", "r²SCAN can give a metal moments that are too large, or that the real one lacks, and can choose the wrong order."], "caution": "The crystal's structure or ground state is in some doubt; see the notes after the results.", "values": {"filled_shells": {"Cu 3d": {"electrons_per_atom": 9.6, "centre_eV": -2.4, "lower_mark_eV": -3.9, "upper_mark_eV": -0.9}, "Mn 3d": {"electrons_per_atom": 5.3, "centre_eV": -2.82, "lower_mark_eV": -4.5, "upper_mark_eV": -1.0}, "Se 4p": {"electrons_per_atom": 4.8, "centre_eV": -3.07, "lower_mark_eV": -4.9, "upper_mark_eV": -0.5}, "S 3p": {"electrons_per_atom": 5.0, "centre_eV": -3.47, "lower_mark_eV": -5.0, "upper_mark_eV": -0.9}}, "states_at_the_fermi_level_per_eV_per_atom": 0.49, "mean_states_per_eV_per_atom_in_ranges_from_the_fermi_level": {"−1.5 to 0 eV": 0.9, "−0.3 to 0 eV": 0.66, "0 to 0.3 eV": 0.4, "0 to 1.5 eV": 0.17}, "shares_at_the_fermi_level_percent": {"Se 4p": 40, "Cu 3d": 27, "S 3p": 15, "Mn 3d": 13, "the rest": 4}, "states_at_the_fermi_level_per_eV_per_atom_of_its_element": {"Cu 3d": 0.53, "Mn 3d": 0.26, "Se 4p": 0.79, "S 3p": 0.29}}, "structure": {"cell": {"a": 3.87, "c": 19.059}, "sites": [["Cu", "3a", 0, 0, 0], ["Mn", "3a", 0, 0, 0.4944], ["Se", "3a", 0, 0, 0.6248], ["S", "3a", 0, 0, 0.1199]], "relaxed_in": "r²SCAN", "starting_structure": "a calculated one from the Alexandria database"}, "ground_state": {"method": "r²SCAN", "program": "our DFT code", "energy_above_hull_meV_per_atom": 38, "magnetic_order": "antiferromagnetic"}, "notes_on_the_results": {"notes": ["Within 1.5 eV of the Fermi level the density of states, per eV and atom and averaged over about 0.1 eV, is highest (1.26) at −0.90 eV. It stays above half of that from −2.88 to −0.08 eV, which reaches beyond those 1.5 eV. Within 1.5 eV of the Fermi level it is lowest (0.000) at +1.40 eV.", "The remaining notes are on the crystal's structure and ground state.", "In its magnetic order, a distortion strains the crystal by up to 0.6% and shifts atoms by up to 0.01 Å, which is averaged out in the structure that is given."]}, "run_times": {"this_property": ["Our DFT code, r²SCAN single point with density of states (8 atoms, 324 k-points, 2,057-point k-mesh for the density of states, spin-polarised): 66 s on 16 vCPUs (AMD EPYC)."]}}